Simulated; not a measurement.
{"film": "amorphous Ga–Zn oxide (Ga:Zn = 1:2)", "defect": "a proton", "series": "Protons in whole cells of amorphous In–Ga–Zn oxides, from film to film", "method": "Plane-wave PAW DFT in our DFT code, at the one k-point (¼, ¼, ¼) and at the film's own fixed lattice. r²SCAN found the structures, with the middle of a smooth cutoff at 330 eV in the searches and then at 540 eV. HSE06, DD-PBE0 and HISS are single points at those structures, at 510 eV. DD-PBE0 has 1/ε∞ = 0.302 of exact exchange, by the film's calculated ε∞, and HISS is a double range-separated hybrid. An even number of electrons was relaxed without spin, and then tested for a lower magnetic state in r²SCAN, but not in the hybrids. \"HSE06, relaxed\" has each structure converged again in HSE06. The search alone was at the k-point (½, ½, ½). A site is named by the metals about its O in the perfect film. The proton was relaxed from three starts on every O, and from more on the lower ones, with no anneal of the film. The hydride was relaxed in holes throughout the cell, and again about the lowest. A minimum or a hop wasn't kept if its atoms that move over 0.5 Å are 20 or more, and form a chain across the cell, and so join their own images. A glass can relax for good when it's disturbed. So at low or limiting minima the defect was undone and the film relaxed, and any gain of over 0.05 eV was added back there, and at each minimum that is nearer to that film than to the first. That test can miss a gain, so a low site may still owe some of its depth to one. It can also find a gain that a form hadn't taken, which puts that form too high. At −1, H was also searched throughout the cell as a hydroxyl beside two electrons that metals trap, mostly by drawing two metals together as the O between them made way. That search was at (¼, ¼, ¼), and passed over any form whose undoing left the glass itself lower. Each such form has its own correction for images. It had no hops, so how fast it arises is unknown. The table's energies are r²SCAN single points at 540 eV on the search's structures. An O's lowest minimum may also be one that the search for hops came upon, and the low sites were searched hardest. The cell's lowest were relaxed again at 540 eV. A linear fit of ours, of the hybrids' energies to interatomic distances, then picked any further minima of charge +1 that a hybrid might put under the lowest, and up to three of those were converged too. One was passed over if it lay in another relaxed film, or if its own or a neighbour's undoing showed a gain in r²SCAN, or by that fit one of over half its depth in a hybrid. No value is the fit's. A formation energy has the Fermi level at the same method's conduction edge, with the atoms at rest, counts O from ½O₂ and H from ½H₂, and has Kumagai and Oba's correction for a charge's images, as the mean over the cell's converged structures at that charge. The level is the Fermi level at which the lowest forms that were found at the two charges tie, wherever they lie in the cell. It's counted from that edge, so one in the gap is negative. Lengths, charges and harmonic wavenumbers are r²SCAN's. In, Ga and Zn count as bonded to O within 2.65, 2.35 and 2.5 Å, and to H within 2.45, 2.2 and 2.25. A bond to O is broken or made if it passes that by 0.15 Å on both sides.", "film's_making": "The film is modelled by 7 cubic, periodic and stoichiometric cells of 156 atoms, with no surface and no hydrogen of their own. A learned potential cooled each from a melt, at 30 K/ps from 1,900 to 700 K, at no pressure. Most compositions were cooled more slowly, but those like this one then tend to crystallise. 1 more of this film's cells was dropped for beginning to crystallise. r²SCAN relaxed the cells to zero pressure, though a cube keeps a shear stress of about 1 GPa, and aged them: it put a vacancy (neutral, and +2) or a proton at each O, or a hydride beside each metal atom, relaxed, undid that and relaxed again, and kept any form that was over 0.04 eV lower with no O–O or metal–metal bond. A wider search can still find lower ones. A sputtered or ALD film isn't made so, and its structure may differ.", "known_errors": "In six cells of different compositions, r²SCAN's search for the proton went on with more starts at every O and about 70% more hops, which lowered the lowest site in one, by 0.06 eV. An anneal by a learned potential, of 32 ps at up to 900 K, then led to a deeper site in two, by 0.12 and 0.18 eV (9 and 15% of the long-range barrier), or in all six, by up to 0.5, if changes that span the cell count. None of those cells was of lowered density. Some of a site's depth in a hybrid may be a gain of the film's that r²SCAN lacks. The remaining tests were of defects at single sites in such films. Forms in five compositions were relaxed again in cells eight times as large, in r²SCAN at the lower cutoff and with no new search. Some bare vacancies then gave their electrons to the band, and fell by 0.4 to 1.5 eV (30% of r²SCAN's gap or more), so the small cell can hold forms that a film wouldn't. They were all three neutral ones whose filled level lay within 0.3 eV of the conduction edge, three of 13 from there to 0.7, and seven of nine at +1 within 0.6, but none of 13 deeper forms. With electrons kept at the defect, 39 levels moved by 0.05 eV (root mean square; 4% of that gap), and 81 formation energies by 0.06, but 20 others, in which more than five atoms move over 0.5 Å, by 0.18 (15%). At the same structures, 16 r²SCAN levels differed in VASP by 0.04 eV, and 40 formation energies by 0.07 (root mean squares; 3 and 5% of the gap). From each method's conduction edge, 29 levels lay on average 0.57 eV higher in r²SCAN than in the RPA with G₀W₀'s edge, and 0.40 higher in HSE06 (19 and 14% of G₀W₀'s gap). DD-PBE0's and HISS's differed from the RPA's by 2 and 5% of it (root mean squares), though their gaps are 17% wider. Those tests were made before the hydroxyl was searched at −1. With about twice the starts its energy stayed within 0.05 eV at 17 of 24 sites, fell at six, by up to 0.3 eV (about 25% of r²SCAN's gap), and rose at one, by 0.4. A site then also starts from the whole cell's other minima, which lowered about one in eight, by a median of 0.3 eV and up to 1.2. Others may be missed by as much. In cells eight times as large, 20 forms with two electrons trapped beside one H were relaxed again too. Five of the nine whose filled level lay over r²SCAN's conduction edge or within 0.3 eV of it gave them to the band, but none of 11 deeper ones. With their electrons kept, their levels moved by 0.05 eV (root mean square; 3% of r²SCAN's gap). With the hydroxyl, 13 r²SCAN levels differed in VASP by 0.02 eV (2% of the gap), and 11 lay on average 0.57 eV over the RPA's, HSE06's 0.36 over, DD-PBE0's 0.04 under and HISS's 0.06 over (19, 12, 1 and 2% of G₀W₀'s gap). The correction for images puts its whole charge at the H, which by a model of two point charges lowers its level by about 0.02 eV.", "lab_check": "We found no measured thermodynamic level or formation energy of this defect in an amorphous film, so those and their trends with composition are unchecked. r²SCAN and HSE06 make H a shallow donor in crystalline ZnO, In₂O₃ and β-Ga₂O₃, as H or muonium is observed to be, while DD-PBE0 and HISS put its (+1/−1) level 0.3 eV under β-Ga₂O₃'s conduction edge. In dense amorphous InGaZnO₄ each method makes the lowest H⁺ stabler than the lowest H⁻ up to the conduction edge, in all eight cells, and in HSE06 no neutral atom was stable at any of 58 sites, as measured carriers and muons imply. A hydroxyl beside two trapped electrons, which was searched after that check, is stabler than the cell's lowest H⁺ at the edge in one of them in DD-PBE0 and HISS, and in none in r²SCAN or HSE06. With no bar set, H⁻'s filled level there (at the 50 or so sites where it stood out from the valence band) was on average 27% shallower in HSE06 than a measured state that grows with H but may be OH's, and 3 to 6% deeper in HISS and DD-PBE0. Five of hydrogen's harmonic wavenumbers in crystalline ZnO and In₂O₃ were 5.3% from measured ones in r²SCAN (root mean square, with the stretches' anharmonicity taken out), which just misses our bar of 5%. HSE06's gap of amorphous InGaZnO₄ is 21% under measured ones, and DD-PBE0's and HISS's are 8 to 9% over.", "cell": {"name": "cell 2", "atoms": "Ga24 Zn48 O84", "side_Å": 12.45, "film's_density_g/cm³": 5.14, "defects_per_cm³": "5e+20"}, "table_in_r²SCAN": {"columns": "the O and its metals; and at its lowest minimum, H's distances to that O and to the next in Å, the furthest move of an atom of the film in Å, and the energy. Energies are in eV, over the table's lowest.", "rows": ["72 GaZn2 0.968 2.39 1.2 0.97", "73 Ga2Zn 0.996 1.68 0.5 1.43", "74 Zn4 0.996 1.61 1.0 0.97", "75 Ga2Zn2 0.983 1.97 1.1 1.63", "76 GaZn2 1.037 1.54 0.3 0.92", "77 Zn4 0.978 2.06 0.8 1.24", "78 GaZn3 0.998 1.65 1.9 0.48", "79 GaZn2 0.996 1.80 0.3 1.35", "80 GaZn3 0.979 1.96 0.5 1.23", "81 Ga2Zn2 0.977 2.11 0.8 1.51", "82 GaZn3 0.995 1.89 2.3 1.06", "83 GaZn2 0.972 2.29 0.3 1.36", "84 Ga2Zn2 1.004 1.57 1.2 1.26", "85 GaZn3 0.986 1.77 1.7 0.96", "86 GaZn3 0.971 2.29 0.8 1.26", "87 GaZn2 1.005 1.69 1.2 0.73", "88 GaZn2 0.968 2.30 1.0 0.54", "89 Ga2Zn 0.988 1.94 0.3 1.24", "90 GaZn2 0.981 2.02 0.8 0.62", "91 Ga2Zn 1.019 1.75 0.5 1.14", "92 Ga2Zn 0.994 1.94 0.5 1.38", "93 GaZn2 1.007 1.69 1.1 1.08", "94 GaZn3 0.980 1.95 0.8 0.87", "95 GaZn2 0.971 2.53 0.3 0.92", "96 GaZn3 0.986 1.85 1.0 1.19", "97 Ga3 0.977 2.80 0.2 1.64", "98 Ga2Zn 0.975 2.44 0.8 1.36", "99 Ga2Zn 0.984 2.07 0.6 1.91", "100 GaZn3 0.980 2.16 1.5 1.57", "101 GaZn2 0.974 2.45 1.1 1.26", "102 Zn4 0.966 2.38 1.0 0.97", "103 GaZn3 1.019 1.65 1.3 1.13", "104 Ga2Zn2 0.991 1.78 1.2 1.06", "105 Zn4 0.982 1.85 1.2 0.71", "106 GaZn3 0.969 2.76 1.4 1.40", "107 GaZn3 1.001 1.72 1.0 1.48", "108 Ga2Zn2 0.987 1.80 1.3 1.38", "109 GaZn2 0.972 2.31 0.3 0.95", "110 GaZn3 0.967 2.50 0.7 1.85", "111 Ga2Zn 0.987 1.83 1.2 0.65", "112 Ga2Zn 0.990 1.79 1.1 1.13", "113 Ga2Zn2 0.984 2.00 0.8 2.03", "114 GaZn2 0.999 1.76 0.8 1.22", "115 Ga3Zn 1.039 1.51 1.2 1.71", "116 GaZn3 1.001 1.59 0.5 0.57", "117 Zn4 1.006 1.61 0.9 0.43", "118 GaZn2 1.008 1.69 0.4 1.22", "119 Ga2Zn 0.975 2.75 0.2 1.77", "120 GaZn3 1.005 1.69 1.0 0.56", "121 Zn4 0.989 1.80 0.8 1.37", "122 GaZn2 1.002 1.70 0.7 0.76", "123 Zn4 1.003 1.67 0.6 1.35", "124 GaZn2 0.968 2.56 1.0 0.46", "125 Ga2Zn2 1.035 1.58 1.4 1.49", "126 Ga2Zn2 0.976 2.42 1.2 2.21", "127 GaZn2 1.048 1.53 0.6 0.96", "128 Ga2Zn 1.000 1.78 0.2 1.43", "129 GaZn2 0.970 2.49 0.2 0.99", "130 GaZn3 1.003 1.64 0.7 1.14", "131 Ga2Zn 0.988 2.15 0.4 1.95", "132 GaZn3 1.039 1.50 0.6 1.24", "133 Ga2Zn2 0.984 2.11 0.8 1.77", "134 Zn4 0.973 2.60 1.3 0.81", "135 Zn4 0.982 1.95 3.6 0.76", "136 GaZn2 0.998 1.66 1.6 0.80", "137 Zn4 1.005 1.66 0.4 1.34", "138 GaZn2 0.970 2.01 1.4 0.00", "139 GaZn3 0.978 2.37 0.9 1.37", "140 GaZn2 0.972 2.22 0.2 1.03", "141 Ga2 0.974 2.35 0.2 0.62", "142 GaZn2 1.000 1.80 0.3 1.38", "143 GaZn3 1.014 1.61 0.8 1.51", "144 Zn4 0.994 1.65 1.2 0.83", "145 GaZn2 1.014 1.54 1.9 0.57", "146 GaZn2 1.013 1.58 0.8 0.93", "147 Ga2Zn 1.008 1.61 0.5 2.12", "148 GaZn2 0.978 1.94 0.3 1.00", "149 GaZn2 0.991 1.81 0.3 1.32", "150 GaZn2 0.968 2.51 1.4 0.74", "151 Zn4 1.012 1.59 1.0 1.17", "152 GaZn3 0.994 1.67 0.7 1.43", "153 GaZn3 1.008 1.60 1.0 1.87", "154 GaZn3 0.975 2.02 1.4 1.19", "155 GaZn3 1.006 1.71 2.3 0.96"], "mean_eV": 1.17, "standard_deviation_eV": 0.42, "mean_by_metals_eV": {"GaZn2": "0.93 at 26 sites", "Zn4": "1.00 at 12 sites", "GaZn3": "1.20 at 22 sites", "Ga2Zn": "1.46 at 12 sites", "Ga2Zn2": "1.59 at 9 sites"}}, "cell's_gap_eV": {"r²SCAN": 1.56, "HSE06": 2.76, "DD-PBE0": 3.97, "HISS": 3.69, "HSE06, relaxed": 2.79}, "lowest_at_charge_+1": [{"site": "O 138 (GaZn2)", "its_metals_in_the_perfect_film_(and_how_many_O_each_has)": "Ga at 1.88 Å (4 O), Zn at 1.95 Å (4 O), Zn at 1.99 Å (4 O)", "hydrogen_is": "a hydroxyl", "hydrogen": [{"nearest_O_Å": 0.97, "next_O_Å": 2.01, "between_those_O_Å": 2.92, "nearest_O's_metals": "Zn at 1.93 Å (4 O), Zn at 2.00 Å (4 O)", "Bader_charge_e": 0.6}], "H's_wavenumbers_cm⁻¹": [3630, 966, 483], "film's_change": {"furthest_move": "Ga by 1.41 Å", "move_over_0.5_Å": "1 Ga, 1 O and 1 Zn", "bonds_broken": "1 Ga–O and 2 Zn–O", "bonds_made": "1 Ga–O and 2 Zn–O"}, "atoms_within_3.5_Å_xyz": "H 0.00 0.00 0.00; O -0.51 -0.50 0.65; O 1.39 0.26 -1.43; Zn 0.59 -1.38 1.97; Zn -2.43 -0.16 1.14; Zn -1.93 1.95 -0.63; O -0.43 2.78 0.15; Ga 0.15 0.43 -2.81; Ga 2.42 -1.29 -1.41; O -0.77 -1.17 -2.79; O -0.96 1.86 -2.40; O -3.11 0.41 -0.63; O 0.98 1.58 2.69; Zn -2.58 -1.14 -1.67; Zn 2.62 1.73 -1.07; Zn -0.27 -2.83 -1.80; O 1.52 -2.83 -1.14; Zn 2.73 0.79 1.96; O -2.13 1.24 2.43; Ga -0.06 2.93 1.89", "formation_energy_eV": {"r²SCAN": -1.28, "HSE06": -1.06, "DD-PBE0": -0.58, "HISS": -0.77, "HSE06, relaxed": -1.04}}, {"site": "O 138 (GaZn2)", "its_metals_in_the_perfect_film_(and_how_many_O_each_has)": "Ga at 1.88 Å (4 O), Zn at 1.95 Å (4 O), Zn at 1.99 Å (4 O)", "hydrogen_is": "a hydroxyl", "hydrogen": [{"nearest_O_Å": 0.967, "next_O_Å": 2.16, "between_those_O_Å": 2.86, "nearest_O's_metals": "Zn at 1.92 Å (4 O), Zn at 1.98 Å (4 O)", "Bader_charge_e": 0.59}], "H's_wavenumbers_cm⁻¹": [3704, 960, 535], "film's_change": {"furthest_move": "Ga by 1.43 Å", "move_over_0.5_Å": "2 Ga, 4 Zn and 1 O", "bonds_broken": "1 Ga–O and 4 Zn–O", "bonds_made": "2 Ga–O and 4 Zn–O"}, "atoms_within_3.5_Å_xyz": "H 0.00 0.00 0.00; O -0.35 -0.76 0.49; O 1.48 0.02 -1.57; O -0.52 2.35 0.05; Zn 1.03 -2.02 0.93; Zn -2.22 -0.48 1.08; Zn -2.07 1.74 -1.00; Ga 0.19 0.15 -2.92; Ga -0.42 2.37 1.85; O 0.94 1.27 2.63; O -3.06 0.08 -0.63; O -0.88 1.62 -2.56; O -1.88 0.99 2.34; Zn 2.55 1.59 -1.24; Zn 2.58 0.44 2.00; O -0.72 -1.45 -2.87; Ga 2.60 -1.44 -1.54; Zn -2.56 -1.45 -1.74; O 1.60 -2.89 -0.94", "formation_energy_eV": {"r²SCAN": -1.24, "HSE06": -1.01, "DD-PBE0": -0.5, "HISS": -0.63, "HSE06, relaxed": -0.99}}], "lowest_H⁻_at_charge_−1,_from_157_starts": [{"hydrogen_is": "H on metal", "hydrogen": [{"nearest_O_Å": 2.438, "its_metals": "Ga at 1.54 Å (3 O)", "Bader_charge_e": -0.37}], "H's_wavenumbers_cm⁻¹": [1969, 732, 667], "film's_change": {"furthest_move": "O by 1.26 Å", "move_over_0.5_Å": "3 O", "bonds_broken": "2 Ga–O and 3 Zn–O", "bonds_made": "2 Zn–O"}, "atoms_within_3.5_Å_xyz": "H 0.00 0.00 0.00; Ga -1.17 -0.80 0.60; O -0.57 2.37 0.09; Zn 1.23 2.10 0.69; Zn -0.67 1.77 -1.69; O -2.10 0.41 -1.50; O -0.60 -2.57 0.16; O 2.64 -0.60 -0.07; O -0.96 -0.50 2.50; O 0.79 0.84 -2.59; O 1.74 1.05 2.21; Zn 2.53 0.53 -1.59; O -3.04 -0.95 0.66; Ga 0.29 0.62 3.23; Zn 2.67 -0.61 1.88; Zn 0.81 -3.14 -1.07", "formation_energy_eV": {"r²SCAN": 0.75, "HSE06": 0.52, "DD-PBE0": -0.03, "HISS": -0.01, "HSE06, relaxed": 0.5}}, {"hydrogen_is": "H on metal", "hydrogen": [{"nearest_O_Å": 2.629, "its_metals": "Zn at 1.60 Å (3 O), Zn at 1.85 Å (3 O)", "Bader_charge_e": -0.4}], "H's_wavenumbers_cm⁻¹": [1600, 942, 616], "film's_change": {"furthest_move": "Zn by 0.95 Å", "move_over_0.5_Å": "2 Zn, 3 O and 1 Ga", "bonds_broken": "1 Ga–O and 3 Zn–O", "bonds_made": "1 Ga–O and 1 Zn–O"}, "atoms_within_3.5_Å_xyz": "H 0.00 0.00 0.00; Zn 0.89 -1.31 0.23; Zn -1.48 -0.82 0.75; Zn 0.61 1.57 -1.76; O 0.60 -0.19 -2.55; O 0.93 2.19 1.25; O -1.15 -0.07 2.47; O -0.64 -2.71 0.32; O -1.02 2.43 -1.06; O -3.00 -0.23 -0.18; Zn 0.50 0.98 2.82; O 1.22 -1.98 2.03; O 2.21 -2.04 -0.90; Zn -0.69 3.06 0.91; Zn -1.20 -0.76 -2.96; Zn -2.92 1.66 -0.32; O 2.61 1.89 -1.15", "formation_energy_eV": {"r²SCAN": 0.75, "HSE06": 0.54, "DD-PBE0": 0.02, "HISS": 0.12, "HSE06, relaxed": 0.52}}], "level_(+1/−1)_with_H⁻_alone_at_−1,_from_the_conduction_edge_eV": {"r²SCAN": 1.01, "HSE06": 0.79, "DD-PBE0": 0.27, "HISS": 0.38, "HSE06, relaxed": 0.77}, "methods_agree_on_its_sign": true, "lowest_hydroxyls_beside_two_trapped_electrons_at_charge_−1,_from_375_starts": [{"hydrogen_is": "a hydroxyl", "hydrogen": [{"nearest_O_Å": 0.981, "next_O_Å": 1.86, "between_those_O_Å": 2.76, "nearest_O's_metals": "Ga at 1.85 Å (4 O), Zn at 2.00 Å (4 O)", "Bader_charge_e": 0.6}], "trapped_electrons": {"of_the_highest_filled_level": "Zn with 3 O has 12% (and gains 0.48 e), Ga with 3 O has 10% (and gains 0.58 e), Zn with 3 O has 8% (and gains 0.22 e)", "closest_of_those_metals": "Zn–Ga at 2.47 Å, against 3.14 in the perfect film"}, "H's_wavenumbers_cm⁻¹": [3406, 1111, 673], "film's_change": {"furthest_move": "O by 3.32 Å", "move_over_0.5_Å": "5 O, 2 Zn and 1 Ga", "bonds_broken": "2 Ga–O and 11 Zn–O", "bonds_made": "2 Ga–O and 10 Zn–O"}, "atoms_within_3.5_Å_xyz": "H 0.00 0.00 0.00; O 0.63 -0.74 -0.15; O -1.25 0.89 1.04; Ga 0.93 -1.19 1.61; Zn 1.40 -0.61 -2.00; Ga -2.57 0.02 0.06; Zn 0.03 2.36 1.03; O 1.26 2.50 -0.43; Zn -1.85 0.88 -2.14; O 0.47 -0.03 2.96; O 0.44 0.92 -2.83; O 2.74 0.51 1.28; Zn -1.68 -1.87 -1.83; O -0.54 -2.49 1.96; O 0.33 -2.15 -2.55; Ga 0.53 2.65 -2.06; Zn -1.41 0.93 3.01", "formation_energy_eV": {"r²SCAN": 0.43, "HSE06": 0.24, "DD-PBE0": -0.18, "HISS": 0.16, "HSE06, relaxed": 0.21}, "notes": ["The film doesn't go back once this form is undone, but in r²SCAN stays 2.08 eV over where it began, which could hide a gain of its own."]}, {"hydrogen_is": "a hydroxyl", "hydrogen": [{"nearest_O_Å": 1.004, "next_O_Å": 1.69, "between_those_O_Å": 2.65, "nearest_O's_metals": "Ga at 1.90 Å (4 O), Ga at 1.92 Å (5 O)", "Bader_charge_e": 0.63}], "trapped_electrons": {"of_the_highest_filled_level": "Ga with 3 O has 25% (and gains 0.85 e), Zn with 3 O has 15% (and gains 0.34 e)", "closest_of_those_metals": "Ga–Zn at 2.45 Å, against 3.25 in the perfect film"}, "H's_wavenumbers_cm⁻¹": [2973, 1296, 924], "film's_change": {"furthest_move": "O by 1.96 Å", "move_over_0.5_Å": "6 O, 1 Zn and 1 Ga", "bonds_broken": "1 Ga–O and 3 Zn–O", "bonds_made": "1 Ga–O and 2 Zn–O"}, "atoms_within_3.5_Å_xyz": "H 0.00 0.00 0.00; O -0.76 0.35 0.55; O 0.87 -1.09 -0.95; Ga -0.49 -0.59 2.21; Ga -2.35 0.10 -0.46; O -1.54 -0.01 -2.15; O -0.42 -2.39 1.26; O 1.22 0.03 2.47; Ga -0.60 -1.71 -2.09; Ga 1.16 -2.56 0.15; Ga -0.46 1.38 -2.54; O 1.26 1.93 -2.29; Zn -1.85 -2.84 -0.32", "formation_energy_eV": {"r²SCAN": 0.5, "HSE06": 0.25, "DD-PBE0": -0.24, "HISS": -0.02, "HSE06, relaxed": 0.23}, "notes": ["The film doesn't go back once this form is undone, but in r²SCAN stays 0.38 eV over where it began, which could hide a gain of its own."]}, {"hydrogen_is": "a hydroxyl", "hydrogen": [{"nearest_O_Å": 0.969, "next_O_Å": 2.63, "between_those_O_Å": 3.3, "nearest_O's_metals": "Ga at 1.93 Å (4 O), Zn at 2.01 Å (4 O)", "Bader_charge_e": 0.59}], "trapped_electrons": {"of_the_highest_filled_level": "Ga with 3 O has 16% (and gains 0.66 e), Zn with 3 O has 13% (and gains 0.36 e), Zn with 3 O has 10% (and gains 0.28 e)", "closest_of_those_metals": "Zn–Zn at 2.49 Å, against 2.99 in the perfect film"}, "H's_wavenumbers_cm⁻¹": [3696, 892, 653], "film's_change": {"furthest_move": "O by 1.86 Å", "move_over_0.5_Å": "5 O and 4 Zn", "bonds_broken": "1 Ga–O and 6 Zn–O", "bonds_made": "4 Zn–O"}, "atoms_within_3.5_Å_xyz": "H 0.00 0.00 0.00; O -0.82 0.23 -0.47; Ga -1.21 2.10 -0.22; Zn -0.60 -0.14 -2.43; O 2.07 -1.25 -1.03; O 1.94 0.08 1.97; O 0.43 2.73 0.37; Zn 1.67 2.16 -1.05; O 1.09 1.04 -2.57; Ga 0.97 -2.77 -1.03; O 1.28 -2.78 0.92; Zn -3.13 0.04 1.12; O -2.83 1.86 0.53; Ga 2.59 -1.66 1.55; O -0.86 -3.23 -0.86; O 0.29 -1.91 -2.88; O -2.01 0.29 2.82", "formation_energy_eV": {"r²SCAN": 0.56, "HSE06": 0.31, "DD-PBE0": -0.17, "HISS": 0.02, "HSE06, relaxed": 0.29}, "notes": ["The film doesn't go back once this form is undone, but in r²SCAN stays 1.87 eV over where it began, which could hide a gain of its own."]}], "that_level_with_the_lower_of_H⁻_and_a_hydroxyl_beside_two_trapped_electrons_eV": {"r²SCAN": 0.85, "HSE06": 0.65, "DD-PBE0": 0.17, "HISS": 0.38, "HSE06, relaxed": 0.62}, "methods_agree_on_that_one's_sign": true, "notes": ["The defect was undone at 63 minima of charge +1, and gains of up to 0.34 eV were added back at 51 of all 403."], "run_times": ["rough r²SCAN relaxations of a search, in our DFT code, 169 runs (156 to 157 atoms): 60 to 2,193 s each on 4 vCPUs (AMD EPYC, Intel Xeon).", "r²SCAN single points at the search's sites, with the search for lower states, in our DFT code, 4 runs (157 atoms): 42 to 101 s each on one H100.", "r²SCAN relaxation and single point, in our DFT code, 14 runs (156 to 157 atoms): 137 to 627 s each on 8 vCPUs (AMD EPYC, Intel Xeon).", "single points in HSE06, DD-PBE0, HISS, with the search for lower states, in our DFT code, 15 runs (157 atoms): 37 to 56 s each on one H100.", "HSE06 relaxation and single point, in our DFT code, 6 runs (157 atoms): 21 to 25 s each on one H100.", "single points in HSE06, DD-PBE0, HISS, with the search for lower states, in our DFT code, 6 runs (156 to 157 atoms): 536 to 1,598 s each on 16 vCPUs (AMD EPYC, Intel Xeon).", "HSE06 relaxation and single point, in our DFT code, 5 runs (156 to 157 atoms): 302 to 1,850 s each on 16 vCPUs (AMD EPYC, Intel Xeon).", "single points in r²SCAN, HSE06, DD-PBE0, HISS, with the search for lower states, in our DFT code (156 atoms): 100 s on one H100.", "single points in HSE06, with the search for lower states, in our DFT code (156 atoms): 37 s on one H100.", "the whole cell's rough r²SCAN force constants, by finite differences, in our DFT code, 15 runs (157 atoms): 106 to 131 s each on one H100.", "the whole cell's rough r²SCAN force constants, by finite differences, in our DFT code (157 atoms): 6,323 s on 4 vCPUs (AMD EPYC).", "r²SCAN saddle search and single point, in our DFT code, 10 runs (157 atoms): 217 to 1,272 s each on 8 vCPUs (AMD EPYC, Intel Xeon).", "HSE06 saddle search and single point, in our DFT code, 7 runs (157 atoms): 24 to 30 s each on one H100.", "HSE06 saddle search and single point, in our DFT code, 3 runs (157 atoms): 485 to 1,439 s each on 16 vCPUs (AMD EPYC, Intel Xeon).", "the molecule H₂ in each method, in our DFT code (2 atoms): 42 s on one H200.", "r²SCAN force constants by finite differences, in our DFT code, 10 runs (157 atoms): 179 to 1,255 s each on 8 vCPUs (AMD EPYC, Intel Xeon)."]}